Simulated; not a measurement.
{"formula": "Fe2NiPt8", "space_group": "C2/m", "property": "magnetocrystalline anisotropy and orbital moments", "method": {"name": "r²SCAN with spin–orbit coupling, in the projected form, by second variation, summed by tetrahedra", "program": "dft", "known_error": "On 20 ferromagnetic metals in our tests, given their measured structures and orders, it had the measured easy direction for 16 and the anisotropy constant within a factor of two for 10, but another order can reverse its sign. r²SCAN has no unique form for spins that can tilt. On 60 random magnets with small cells, in the DFT code but with smearing, older PAW data and coarser k-meshes, the spin–orbit part in its multicollinear form, which we trust less, differed from the projected form's by a median of 21%, and had the other sign for 6. In the projected form, second variation came within 10% of self-consistent runs for 56 of the 58 of those that had both."}, "notes": ["The anisotropy field is 2K/M, the magnetic hardness is √(K/μ₀M²), and the bound on the energy product is for a coercivity as large as that field.", "With so heavy an element, second variation can be a third off a self-consistent result.", "The anisotropy is for 0 K, and includes the dipolar energy. We haven't tested the orbital moments against measurements.", "An element's sites are numbered as they come in the structure.", "The remaining notes are on the crystal's structure and ground state.", "r²SCAN puts the magnetic metals Cr, Fe and Co too low in energy beside many of their compounds, so one that has been made can seem unstable, most of all where that element is among its competing phases.", "r²SCAN can give a metal moments that are too large, or that the real one lacks, and can choose the wrong order."], "structure": {"cell": {"a": 13.829, "b": 3.907, "c": 6.147, "beta": 106.01}, "sites": [["Fe", "4i", 0.2747, 0, 0.3517], ["Ni", "2a", 0, 0, 0], ["Pt", "4i", 0.0976, 0, 0.4563], ["Pt", "4i", 0.1791, 0, 0.9166], ["Pt", "4i", 0.3568, 0, 0.7999], ["Pt", "4i", 0.4545, 0, 0.2677]], "relaxed_in": "r²SCAN", "starting_structure": "a calculated one from the Alexandria database"}, "values": {"anisotropy_constant_MJ_per_m3": 0.77, "anisotropy_energy_meV_per_magnetic_atom": 0.25, "easy_axis": "[0.45 0 1]", "hard_axis": "[−0.43 0 1]", "direction_is_clear_of_the_k_point_error": true, "anisotropy_field_T": 2.6, "magnetic_hardness_parameter": 1.3, "bound_on_the_energy_product_kJ_per_m3": 113, "spin_magnetisation_T": 0.75, "orbital_moments_μB": {"spins along [0.45 0 1]": {"Fe": 0.075, "Ni": 0.025, "Pt1": 0.071, "Pt2": 0.063, "Pt3": 0.067, "Pt4": 0.082}, "spins along b": {"Fe": 0.072, "Ni": 0.023, "Pt1": 0.082, "Pt2": 0.066, "Pt3": 0.081, "Pt4": 0.073}}}, "ground_state": {"method": "r²SCAN", "program": "dft", "energy_above_hull_meV_per_atom": 54, "magnetic_order": "ferromagnetic"}, "notes_on_the_results": {"notes": ["Spin–orbit coupling is added to the collinear state by second variation. In r²SCAN the spin moments within atomic spheres are Fe 3.45, Ni 1.04, Pt1 0.37, Pt2 0.33, Pt3 0.36, Pt4 0.32 μB. The magnetic atoms are taken to be those of Fe and Ni.", "The easiest direction is [0.45 0 1]. Spins along b cost 0.255 meV per magnetic atom more, and along [−0.43 0 1], the hardest, 0.500. The barrier between the first two is K = 0.77 MJ/m³, to within about 0.12 from the k-points and how they are summed.", "In meV per magnetic atom, the energy along b less that along [0.45 0 1] is made of +0.205 from spin–orbit coupling in second variation with smearing, +0.074 from removing the smearing and −0.024 from the dipolar fields between the atoms (without a sample's shape). Half the change in each element's spin–orbit energy is Fe −0.220, Ni +0.010, Pt +0.083. That splits what two elements cause together equally between them, and would add up to the first part if second order were exact. Here the shares add up to −0.127, which is far from it, so they are at best a rough guide to which element causes the anisotropy.", "Orbital moments are means over a site's atoms, projected on orthogonalised (Löwdin) atomic orbitals, in second variation, and positive where parallel to the atom's spin.", "The dipolar part is summed over the spin density of the run without spin–orbit coupling. It leaves out each atom's field on itself, taking an atom to be all the points that lie nearest to it.", "In its projected form, r²SCAN sees the spin density only along the direction that is being tested, so a tilt of the spins away from that direction has no exchange field.", "By the DFT code's own check, second variation's spin–orbit part may be off even in sign, through terms of higher order in the coupling or too coarse a k-mesh.", "The finest k-mesh has 7,290 points. The directions' energies are summed on it by tetrahedra, which have no smearing but converge more slowly with the k-mesh. The density, the spin and orbital moments and the elements' shares have a Gaussian smearing of 0.1 eV. The PAW data and the cutoff, of 627 eV, are the defaults of the DFT code."]}, "run_times": {"this_property": ["r²SCAN single point (11 atoms, 270 k-points, spin-polarised): 42 s on 8 vCPUs (Intel Xeon).", "NumPy and SciPy, dipolar sum over the spin density: 5 s on 8 vCPUs (Intel Xeon).", "r²SCAN single point with force-theorem magnetic anisotropy, continued from the converged state, 2 runs (11 atoms, 270 k-points, spin-polarised): 6.6 min (2,160-point k-mesh for the non-self-consistent bands) and 18 min (7,290-point k-mesh for the non-self-consistent bands) on 8 vCPUs (Intel Xeon).", "Together these used 3.4 vCPU-hours."]}}